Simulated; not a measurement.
{"formula": "LaIrO3", "space_group": "Pnma", "property": "refractive index and optical absorption", "method": {"name": "r²SCAN by independent particles, moved to HSE06's gap, without excitons, local fields, phonons or spin–orbit coupling", "program": "dft", "known_error": "In our tests on 54 crystals with direct gaps over 1.2 eV, it missed the refractive index measured below the gap by 3% on average, while Abbe numbers were about a quarter too high, and absorption near the edge was often only half the measured."}, "notes": ["The onsets share the error of HSE06's gap. We have no test on such crystals, and in our tests on nine compounds of Pd, Pt or Ir without moments, none an oxide, fluoride or chloride, HSE06 missed the measured gap by 0.3 eV on average, either way.", "The remaining notes are on the crystal's structure and ground state.", "In our tests on compounds of Rh, Ir, Pd, Pt or Au with oxygen or a halogen, the gap in r²SCAN was typically 30 to 50% narrower than HSE06's, which may itself be too wide."], "caution": "Some of these results are doubtful; see the notes after them.", "structure": {"cell": {"a": 5.897, "b": 7.928, "c": 5.446}, "sites": [["La", "4c", 0.0715, 0.25, 0.4775], ["Ir", "4a", 0, 0, 0], ["O", "4c", 0.4703, 0.25, 0.6044], ["O", "8d", 0.1978, 0.5509, 0.6866]], "relaxed_in": "r²SCAN", "starting_structure": "a calculated one from the Alexandria database"}, "values": {"refractive_index_at_long_wavelengths": 2.64, "electronic_permittivity": 6.95, "refractive_index_at_589_nm": 2.88, "refractive_index_at_589_nm_by_polarisation": {"along a": 2.94, "along b": 2.82, "along c": 2.88}, "birefringence_at_long_wavelengths": 0.084, "birefringence_at_589_nm": 0.126, "abbe_number": null, "onset_of_direct_absorption_at_1_per_μm_eV": 2.62, "onset_above_band_gap_eV": 0.32, "onset_of_direct_absorption_at_10_per_μm_eV": 2.89, "direct_absorption_at_589_nm_per_μm": 0, "efficiency_of_an_ideal_solar_cell_0.5_μm_thick_by_direct_absorption_percent": 9.8}, "ground_state": {"method": "r²SCAN", "program": "dft", "energy_above_hull_meV_per_atom": 75, "magnetic_order": "none"}, "notes_on_the_results": {"notes": ["Every transition is moved up by 1.20 eV, which makes the least direct gap 2.30 eV, as in HSE06. That is also its band gap.", "The transition across r²SCAN's least direct gap, at Γ, is forbidden or nearly so: its Kane energy 2|p|²/m is under 0.01 eV. No transition at that point up to 3.0 eV higher has a mean Kane energy of 1 eV.", "Direct absorption that is under 1 per μm, but can still matter in a thick piece, begins at the least direct gap of 2.30 eV.", "Some polarisation reaches 1 per μm at 2.56 eV, and at 2.67 eV all of them do, a spread of 0.11 eV. By axis, it is first reached at 2.56 eV along a, 2.67 eV along b and 2.65 eV along c.", "Up to 9 eV, the mean ε₂, smoothed, has peaks of 8.9 at 3.5 eV and 6.4 at 8.0 eV.", "The mean index rises by 0.3231 from 656 to 486 nm, for an Abbe number of 5.8, which doesn't count, since the crystal absorbs at or near those wavelengths.", "Sunlight (AM1.5G) offers 9.0 mA/cm² above the band gap of 2.30 eV, of which a film 500 nm thick on a mirror, with no reflection at its front, absorbs 5.4. With only the radiative loss of a perfect absorber with that gap, a film's efficiency would be 9.8%. That is as uncertain as the absorption near the edge.", "The shift exceeds the gap that it corrects, so the strength of the absorption near the edge is uncertain. If p, d or f levels of Ir form a band edge, spin–orbit coupling mixes them, which can brighten a weak or forbidden transition, though not one that parity forbids, and can shrink the spread between polarisations. r²SCAN misplaces the f levels of La, so the transitions from or to them are unreliable.", "Spin–orbit coupling, which is left out, narrows the least direct gap by 0.14 eV, and may move the onsets by as much."]}, "run_times": {"this_property": ["HSE06 single point with band energies (20 atoms, 64 k-points, bands at 1 k-point): 78 s on 16 vCPUs (Intel Xeon).", "r²SCAN single point with independent-particle optics, 2 runs (20 atoms, 72 k-points): 24 s (1 k-point for the optics, 94 empty bands) and 10 min (125 empty bands) on 4 vCPUs (AMD EPYC).", "Together these used 63 vCPU-minutes."]}}